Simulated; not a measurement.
{"formula": "Sr5Ca3Si4", "space_group": "Pm", "property": "spin–orbit splittings at the band edges", "method": {"name": "r²SCAN with spin–orbit coupling", "program": "dft", "known_error": "In our tests on 11 semiconductors with no atom heavier than tellurium, r²SCAN's split-off energies were typically 5% under the measured ones (in Carrier and Wei, arXiv:cond-mat/0403409), while its gaps are usually too narrow, and its spin splittings have had only one test against measurement (Sakano et al., arXiv:1205.3005)."}, "notes": ["The bands, and so the gap, were made self-consistent with spin–orbit coupling, with no atom moved."], "values": {"r²SCAN_gap_without_the_coupling_eV": 0.67, "r²SCAN_gap_with_the_coupling_eV": 0.67, "valence_top_at": "Γ", "conduction_bottom_at": "Γ", "valence_spin_splitting_meV": 4, "valence_spin_splitting_coefficient_α_eV_Å": 0.15, "conduction_spin_splitting_meV": 0, "conduction_spin_splitting_coefficient_α_eV_Å": "under 0.05"}, "structure": {"cell": {"a": 8.112, "b": 4.983, "c": 9.218, "beta": 90.7}, "sites": [["Sr", "1a", 0, 0, 0], ["Sr", "1a", 0.1273, 0, 0.3999], ["Sr", "1a", 0.4943, 0, 0.1363], ["Sr", "1b", 0.4601, 0.5, 0.4981], ["Sr", "1b", 0.9493, 0.5, 0.649], ["Ca", "1a", 0.62, 0, 0.7482], ["Ca", "1b", 0.329, 0.5, 0.894], ["Ca", "1b", 0.8246, 0.5, 0.244], ["Si", "1a", 0.2434, 0, 0.7261], ["Si", "1a", 0.7327, 0, 0.4264], ["Si", "1b", 0.2084, 0.5, 0.2074], ["Si", "1b", 0.7077, 0.5, 0.9245]], "relaxed_in": "r²SCAN", "starting_structure": "a calculated one from the Materials Project"}, "ground_state": {"method": "r²SCAN", "program": "dft", "energy_above_hull_meV_per_atom": 4, "magnetic_order": "none"}, "notes_on_the_results": {"notes": ["Without the coupling, neither edge is a threefold level that lies clear of the other bands, so no split-off energy is given.", "Spins at the valence edge: the band's two branches lie 4.0 meV apart. The edge lies 0.026 Å⁻¹ from Γ, where time reversal makes them meet, and under 1 meV higher than the band there. Near Γ they part by 2αk, with a linear coefficient α of 0.15 eV Å along [0 1 0] and next to nothing across it. The spins keep mostly to one axis, roughly along [1 0 2]. Their component along it makes up 100% of their squared length, with each direction of k weighted by its splitting squared. Rashba's pattern makes up 48% of the spins' squared length, with the same weights.", "Spins at the conduction edge: the band's two branches lie within 1 meV of each other. Near Γ they have no splitting that is linear in k, or one with a coefficient under 0.05 eV Å. The fit gives about 0.030, which is too small to be resolved here.", "The remaining notes are on the crystal's structure and ground state.", "At its size, the gap in r²SCAN is typically 20 to 40% too narrow, by our tests, and can be under half the real one."]}, "run_times": {"this_property": ["r²SCAN+SOC single point with band energies (12 atoms, 48 k-points, with a search for the band edges over many further k-points): 60 s on 16 vCPUs (AMD EPYC)."]}}